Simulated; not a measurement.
{"formula": "Cu2O", "space_group": "Pn-3m", "property": "dielectric response", "method": {"name": "r²SCAN perturbation theory, at 0 K", "program": "dft", "known_error": "In our tests against measurements, in r²SCAN, electronic permittivities over 5, in transition metals' compounds, were typically 16% too high (12 crystals), and static ones under 20 in those compounds were 13% off (10, mostly measured at room temperature)."}, "notes": ["In our tests on crystals that have gaps under 1.5 eV and no Pb or Bi, the electronic permittivity was up to 40% off.", "Our six compounds of Cu had electronic permittivities 15 to 38% too high.", "The indices and the reflectance, at normal incidence, hold well below the gap and above the vibrations, and the polarisability is by Clausius and Mossotti's relation.", "Tensors have x along a and y in the plane of a and b, and a Born tensor is that of the atom at its site's listed position, with a row for each direction of the field.", "The listed frequencies are harmonic, at Γ and transverse, with each degenerate set given once. Stability away from Γ wasn't calculated.", "The remaining notes are on the crystal's structure and ground state.", "r²SCAN binds monovalent Cu in oxides too weakly against divalent Cu and the metal, by about 0.1 eV for each Cu atom in our test against measurement. So it makes Cu₂O unstable against CuO and Cu, though the real one is stable.", "r²SCAN puts Cu's and Ag's filled d levels too high, so such a compound's gap is typically 0.8 to 1.5 eV too narrow, and can close."], "values": {"static_permittivity": 9.17, "electronic_permittivity": 8.31, "ionic_permittivity": 0.86, "refractive_index": 2.88, "principal_refractive_indices": [2.883, 2.883, 2.883], "birefringence": 0.0, "reflectance_below_the_gap": 0.235, "electronic_polarisability_Å3_per_formula_unit": 6.48, "static_permittivity_tensor": [[9.17, 0, 0], [0, 9.17, 0], [0, 0, 9.17]], "electronic_permittivity_tensor": [[8.31, 0, 0], [0, 8.31, 0], [0, 0, 8.31]], "born_charges_e": [{"site": "Cu", "mean": 0.83, "tensor": [[0.83, 0.4, 0.4], [0.4, 0.83, 0.4], [0.4, 0.4, 0.83]]}, {"site": "O", "mean": -1.67}], "infrared_active_frequencies_cm-1": [153, 646], "permittivity_that_each_adds": [0.24, 0.62], "other_optical_frequencies_cm-1": [72, 89, 356, 526], "highest_polar_longitudinal_frequency_cm-1": 670}, "measured": ["The measured highest infrared-active phonon that isn't an LO mode is about 605 cm⁻¹, by infrared reflectance, on a single crystal (Burlakov et al., arXiv:cond-mat/9812122, 1998).", "The measured static permittivity is about 7.5 (quoted by Walther et al., arXiv:1807.05896, 2018).", "The measured electronic permittivity is 6.46 (quoted by Cipriano et al., Journal of Chemical Theory and Computation, 2020).", "The measured refractive index is 2.85, for light of 671 nm (assessed by Fleischer et al., U.S. Geological Survey Bulletin 1627, 1984).", "A measured frequency includes anharmonicity, which a harmonic one leaves out, and a mode that the measurement doesn't see can lie higher.", "A static permittivity can change greatly with temperature where a phonon is soft.", "An index that is measured with visible or near-infrared light lies above its long-wavelength limit, and the more so the nearer the light is to the gap.", "Measured: electronic permittivity 6.2 (298 K).", "Measured: electronic permittivity 6.5 (cubic).", "Measured: highest zone-centre phonon 605 cm⁻¹ (cuprite, single crystal, infrared reflectance with Kramers-Kronig transformation).", "Measured: refractive index 2.849 (cuprite, 298 K, red light).", "Measured: refractive index 2.848 (cuprite, single crystal, at 589 nm).", "Measured: refractive index 2.94 (at 632.8 nm).", "Measured: static permittivity 7.1.", "Measured: static permittivity 7.6."], "structure": {"origin_choice": 2, "cell": {"a": 4.246}, "sites": [["Cu", "4b", 0, 0, 0], ["O", "2a", 0.25, 0.25, 0.25]], "relaxed_in": "r²SCAN", "starting_structure": "a measured one from the Crystallography Open Database"}, "ground_state": {"method": "r²SCAN", "program": "dft", "energy_above_hull_meV_per_atom": 27, "magnetic_order": "none"}, "notes_on_the_results": {"notes": ["Of the 0.86 that the ions add to the mean permittivity, 0.62 comes from the vibration at 646 cm⁻¹ (kinetic energy 77% O and 23% Cu) and 0.24 from that at 153 cm⁻¹ (88% Cu and 12% O). The polar vibrations' mean frequency, weighted by what each adds and taken over inverse squares, is 270 cm⁻¹.", "The lowest optical vibration's kinetic energy is 100% Cu, and the highest one's 77% O and 23% Cu.", "The structure's symmetry forbids piezoelectricity."]}, "run_times": {"this_property": ["r²SCAN DFPT Γ-point phonons, permittivity and Born charges with their ground state (6 atoms, 500 k-points, 1,152-point k-mesh for the field's response in a reduced basis): 79 s on 16 vCPUs (AMD EPYC)."]}}